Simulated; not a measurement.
{"formula": "ZrTe2", "space_group": "C2/m", "property": "optical response and colour of a metal", "method": {"name": "r²SCAN+rVV10", "program": "dft", "known_error": "In our tests on 21 metals, its reflectance near 633 nm missed the measured one by 4 percentage points in the median, but by 19 to 28 in copper, TiN and AuAl₂, and in an earlier test by 38 in VN."}, "notes": ["The spectrum is that of independent particles, without local fields or spin–orbit coupling. The free electrons' damping isn't calculated, but taken as 0.1 eV. The transitions between bands are smeared by 0.1 eV, and their lifetimes, which would smooth peaks and dips, are left out.", "A reflectance is a flat surface's at normal incidence, and the colour is that of its mirror reflection in daylight. They and ε are means over polarisations. The film is free-standing and has that mean ε, and the sunlight is AM1.5G. The sphere is far smaller than the wavelength, and a value for a range is a mean over photon energy."], "caution": "Some of these results are doubtful; see the notes after them.", "values": {"unscreened_plasma_energy_of_free_electrons_eV": null, "polarisation_of_plasmon_and_onset": "none, as they are those of the mean ε", "lowest_plasmon_eV": null, "interband_onset_eV": null, "reflectance_percent": {"450 nm": 35, "550 nm": 45, "633 nm": 50, "650 nm": 50}, "permittivity_at_633_nm": {"ε1": 0.46, "ε2": 16}, "interband_ε2": {"0.5 eV": 6.5, "0.75 eV": 12, "1 eV": 20, "1.25 eV": 23, "1.5 eV": 26, "2 eV": 15, "3 eV": 8.2, "5 eV": 8.8}, "colour_CIELAB": {"L*": 73, "a*": 1, "b*": 11, "C*": 11}, "sunlight_absorbed_by_an_opaque_piece_percent": 53, "daylight_through_a_10_nm_film_percent": 35, "width_of_hyperbolic_range_eV": 0.0, "absorption_of_a_small_sphere_in_water_um2_per_um3": {"400 to 700 nm": 21, "700 to 1350 nm": 4.2}, "mean_interband_ε2_from_800_to_2500_nm": 18}, "structure": {"cell": {"a": 21.436, "b": 3.998, "c": 6.527, "beta": 90.92}, "sites": [["Zr", "2a", 0, 0, 0], ["Zr", "4i", 0.3291, 0, 0.4885], ["Te", "4i", 0.1145, 0, 0.7623], ["Te", "4i", 0.218, 0, 0.2342], ["Te", "4i", 0.4465, 0, 0.7371]], "relaxed_in": "r²SCAN+rVV10", "starting_structure": "a calculated one from the Open Quantum Materials Database"}, "ground_state": {"method": "r²SCAN+rVV10", "program": "dft", "energy_above_hull_meV_per_atom": 80, "magnetic_order": "none"}, "notes_on_the_results": {"notes": ["In this method it is a semimetal, whose few free carriers depend on how the Fermi level is smeared. Their plasma energy comes out about 0.8 eV (0.9 along b, 0.7 at 5° from c and 0.5 nearly perpendicular to the bc plane), which is too rough to count as a value, and the plasmon gets none either.", "Up to 8 eV, the mean ε₂ of the transitions between bands has local peaks of 26 at 1.5 eV and 8.9 at 4.8 eV. It is already over 1 at 0.3 eV, the lowest energy that is looked at, so no onset is given.", "At 633 nm, by axis, ε is −4.3 + 17i along b, 2.5 + 17i along a and 3.2 + 15i along c. Depending on the polarisation, the reflectance runs from 46 to 56%, a contrast of 11 points by the unrounded values.", "The absorption of a small sphere of it in water has no strong, clear peak between 0.5 and 5 eV, but rises to 47 μm² per μm³ by 5 eV. The sphere's plasmon needs ε₁ near −3.5 and a small ε₂.", "From 5.87 eV to 7.44 eV, ε₁ is negative for one polarisation and positive for another, and that is the widest of several such stretches. But to count as hyperbolic it has to be larger in size than ε₂ in both, and no such range is 0.05 eV wide. Within that stretch it comes nearest at 6.45 eV, where ε is −0.86 + 4.6i along b and 0.88 + 4.8i at 42° from a.", "The remaining notes are on the crystal's structure and ground state.", "The crystal lies 80 meV per atom above another structure of this formula, one from the Materials Project in space group P-3m1.", "The ground state's bands, in r²SCAN+rVV10, touch or overlap only slightly, and that functional can close a real gap.", "Spin–orbit coupling takes the ground state's density of states at the Fermi level from 0.08 to 0.15 per eV per atom."]}, "run_times": {"this_property": ["r²SCAN+rVV10 single point with independent-particle optics (9 atoms, 288 k-points, 144-point k-mesh for the optics, 158 bands, k·p interpolation between the k-points): 47 s on 16 vCPUs (AMD EPYC)."]}}